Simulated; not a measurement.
{"formula": "Tl5PSe4Br2", "space_group": "Amm2", "property": "Bader charges", "method": {"name": "r²SCAN+rVV10, with Bader's analysis of the density", "program": "our DFT code", "known_error": "In our tests on over 100 crystals, our DFT code's and VASP's mean charges of an element differed by 0.01 e in the median, and by about 0.3 e at most, in perchlorates, where our DFT code's match a calculation with all the electrons."}, "notes": ["A Bader charge is not an oxidation state: in a salt it's usually smaller, and in an alloy it also counts how the atoms share the space.", "Our own script averages the atoms' charges, and gives any maximum of the density on a bond between two like atoms of a non-metal or metalloid to those atoms.", "The values leave out spin–orbit coupling.", "The remaining notes are on the crystal's structure and ground state.", "Without spin–orbit coupling, a narrow gap in r²SCAN+rVV10 of a compound of Sb, Te, Hg or Tl can be too wide as well as too narrow.", "With spin–orbit coupling a gap in r²SCAN+rVV10 is usually too narrow, so it needn't be nearer the real one than the gap without."], "caution": "The crystal's structure or ground state is in some doubt; see the notes after the results.", "structure": {"cell": {"a": 9.69, "b": 9.731, "c": 8.079}, "sites": [["Tl", "2a", 0, 0, 0], ["Tl", "8f", 0.2602, 0.1821, 0.4215], ["P", "2b", 0.5, 0, -0.0181], ["Se", "4c", 0.3115, 0, 0.8265], ["Se", "4e", 0.5, 0.1879, 0.1366], ["Br", "4d", 0, 0.2064, 0.6882]], "relaxed_in": "r²SCAN+rVV10", "starting_structure": "a calculated one from the Alexandria database"}, "values": {"mean_charges_e": {"Tl": 0.59, "P": 0.53, "Se": -0.53, "Br": -0.66}, "mean_basin_volumes_Å3": {"Tl": 32.7, "P": 15.0, "Se": 32.2, "Br": 35.5}}, "ground_state": {"method": "r²SCAN+rVV10", "program": "our DFT code", "energy_above_hull_meV_per_atom": 44, "magnetic_order": "none"}, "notes_on_the_results": {"notes": ["The remaining notes are on the crystal's structure and ground state.", "The crystal's relaxation moved far from the starting structure."]}, "run_times": {"this_property": ["Our DFT code, r²SCAN+rVV10 single point with Bader charges (12 atoms, 108 k-points): 65 s on 4 vCPUs (Intel Xeon)."]}}